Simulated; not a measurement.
{"material": "amorphous Ge₂₉As₁₂Te₅₉", "nominal_atomic_percent": {"As": 12.0, "Ge": 29.0, "Te": 59.0}, "how_its_cells_were_made": "A learned potential (a NEP) cooled 6 melts of about 100 atoms (starting temperature 1200 K) at 0.7 K/ps, under 0.3 GPa, and another, PET-MAD, annealed them. VASP, in r²SCAN+rVV10 without spin, then relaxed each glass's atoms and volume at 0 K. The melts were cooled under a load, which was chosen to bring six trial glasses near their measured densities. So fast a quench leaves more disorder than a real glass has, and the composition may really crystallise or unmix.", "cell": "Number 6 of 6. One cell's values scatter about the glass's.", "atoms_in_the_cell": {"As": 12, "Ge": 29, "Te": 59}, "structure": {"method": "A learned potential's quench, last relaxed in r²SCAN+rVV10 by our DFT code.", "cubic_cell_side_angstrom": 14.835, "positions_angstrom": {"As": [[6.09, 3.06, 3.61], [10.01, 4.38, 4.19], [14.13, 14.58, 9.44], [6.43, 4.64, 8.14], [12.64, 5.91, 10.92], [0.25, 9.61, 9.09], [12.18, 14.69, 11.02], [14.7, 2.01, 8.5], [5.39, 0.69, 3.01], [9.63, 13.93, 9.04], [5.68, 9.65, 14.36], [7.56, 6.72, 2.35]], "Ge": [[10.06, 12.04, 12.84], [9.95, 6.47, 2.83], [4.88, 1.29, 7.1], [4.67, 2.51, 10.86], [13.56, 7.88, 2.02], [13.85, 0.78, 2.34], [8.58, 7.94, 8.25], [11.04, 10.22, 2.3], [8.45, 3.04, 2.73], [10.95, 7.71, 13.48], [0.43, 3.03, 10.69], [1.33, 4.8, 3.27], [8.31, 14.6, 5.48], [2.09, 8.74, 5.21], [2.92, 1.0, 3.44], [9.55, 9.75, 13.79], [2.61, 8.54, 1.53], [9.75, 10.86, 6.36], [3.85, 10.11, 12.78], [11.78, 7.17, 8.96], [1.99, 12.13, 2.37], [0.28, 5.27, 7.5], [7.44, 4.97, 10.5], [2.65, 8.85, 9.09], [6.24, 3.2, 14.34], [7.97, 0.89, 9.22], [12.23, 3.52, 3.48], [2.41, 12.47, 8.27], [8.06, 0.04, 12.88]], "Te": [[1.39, 12.96, 14.74], [10.83, 0.34, 7.06], [9.98, 14.09, 14.48], [0.76, 5.58, 10.19], [13.68, 0.55, 13.07], [5.69, 0.68, 13.85], [0.53, 10.11, 3.21], [8.7, 2.16, 11.4], [7.12, 6.48, 4.77], [1.64, 13.73, 4.41], [4.2, 10.46, 5.04], [10.39, 9.36, 9.53], [4.19, 12.41, 11.66], [5.56, 14.1, 5.21], [2.34, 0.1, 7.51], [4.72, 3.85, 1.56], [1.45, 1.25, 1.29], [4.41, 11.22, 2.29], [0.57, 11.09, 6.96], [0.67, 7.07, 0.24], [12.73, 3.64, 7.92], [2.36, 3.06, 4.98], [8.63, 10.12, 1.33], [10.03, 5.86, 11.89], [8.64, 12.18, 4.22], [4.38, 10.68, 8.24], [12.99, 13.47, 7.35], [7.43, 8.83, 12.55], [3.11, 6.73, 3.55], [2.34, 1.8, 11.95], [11.46, 12.52, 3.63], [12.31, 12.09, 11.45], [13.23, 13.18, 1.43], [4.73, 7.33, 0.14], [12.38, 2.54, 1.09], [11.11, 8.44, 4.22], [7.85, 2.48, 7.16], [1.45, 10.33, 13.82], [13.87, 7.78, 7.39], [7.76, 12.6, 11.6], [10.04, 5.91, 7.46], [1.55, 12.32, 10.75], [7.96, 12.24, 7.89], [3.28, 7.92, 11.46], [7.56, 9.22, 6.25], [11.63, 6.17, 0.73], [2.97, 6.99, 7.33], [13.38, 1.57, 4.8], [6.42, 7.34, 9.54], [8.7, 3.63, 0.16], [5.54, 14.78, 9.33], [12.76, 10.12, 0.35], [1.1, 4.37, 0.68], [3.96, 3.95, 8.71], [5.37, 4.81, 12.39], [13.21, 3.16, 12.3], [13.19, 8.15, 12.25], [9.12, 0.59, 2.99], [13.82, 5.64, 4.09]]}}, "density": {"method": "The volume that VASP's r²SCAN+rVV10 gave after the learned potential's quench.", "known_error": "It was about 4% under the measured density in 32 chalcogenide glasses and films.", "g_per_cm3": 5.36}, "thermal_conductivity": {"method": "Calculated by the harmonic theory of Allen and Feldman, in r²SCAN+rVV10 without spin, by our plane-wave PAW DFT code. That relaxed the cell's atoms again at its volume, to 0.003 eV/Å, and found its force constants by perturbation theory, at 300 eV and Γ. They were interpolated to 4×4×4 wavevectors. The long-ranged forces of the Born charges are left out in this cell, where the filled and empty levels at that k-point, which may be a defect's, lie within 0.5 eV, and the levels there are smeared by 0.05 eV. A mode's diffusivity sums its couplings to the others by the heat flux, and we gave that sum's delta function a Gaussian's standard deviation of 0.3 meV, which is four spacings of the lower half of the modes. The modes have Bose–Einstein statistics, and the structure is frozen at every temperature. Anharmonicity, the long free paths of sound waves, any electrons' heat and a film's interfaces are left out.", "known_error": "It usually reads low, and it failed its check on changes. For about 35 chalcogenide glasses and films at room temperature, it gave a median of about 0.75 of the measured value, and 0.6 to 1.15 for eight in ten. Most bulk selenides read about 0.7, as did Ge₂Sb₂Te₅, the best-measured film, while one laboratory's films and two Te-rich glasses mostly read high. It followed the changes among bulk Ge–Ga–Se glasses, but among like tellurides it did worse than assuming none. Other temperatures are unchecked, and many such glasses soften or crystallise below 600 K.", "at_300_k_w_per_m_k": 0.142, "along_x_y_and_z_at_300_k_w_per_m_k": [0.134, 0.159, 0.132], "by_temperature_w_per_m_k": {"100 K": 0.133, "150 K": 0.138, "200 K": 0.14, "250 K": 0.141, "300 K": 0.142, "400 K": 0.142, "500 K": 0.143, "600 K": 0.143}}, "run_times": ["r²SCAN+rVV10 relaxation, perturbation theory and Allen–Feldman sums in our DFT code (100 atoms): 2,780 s on 16 vCPUs (AMD EPYC)."]}